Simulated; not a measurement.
{"series": "Ions by the loss of H from GaH(OMe)ₙ, in the gas", "what_changes": "the number of OMe ligands, n", "about": "These values are gathered from the members' own records, and the series may have further members that aren't given here. A pair of members is compared in the methods that have both. The methods disagree on it if two put it in opposite orders, each by more than any stated margin, and it's otherwise too close to tell if one is within that margin. Signs are counted likewise. A percentage is null where the mean size is within the margin. Agreement between methods doesn't show that they're right.", "quantities": [{"quantity": "the threshold at 0 K of dissociative attachment, with the electron on what is lost, in eV", "methods_and_checks": ["A threshold is the least energy that an electron has to bring for the parts at rest, with no barrier or resonance calculated, and a negative one means that the step gives out energy. Single points in PySCF, in a triple-zeta basis with diffuse functions (quadruple zeta for CCSD(T)), on ωB97X-D3(BJ) structures, with a shared spin–orbit shift and, unless the value is vertical, zero-point energy. A member may never have been made. Each ion has the lowest form that any start reached. Other isomers weren't searched for, and may lie lower. Thresholds of attachment aren't checked against measurements."], "members": [{"member": "e⁻ + GaH → Ga + H⁻", "ωB97M-V": 2.03, "PBE0-D3(BJ)": 2.1, "r²SCAN-D4": 2.06, "B2GP-PLYP-D3(BJ)": 2.21, "CCSD(T)": 2.08}, {"member": "e⁻ + GaH(OMe) → Ga(OMe) + H⁻", "ωB97M-V": 0.22, "PBE0-D3(BJ)": 0.46, "r²SCAN-D4": 0.51, "B2GP-PLYP-D3(BJ)": 0.47, "CCSD(T)": 0.29}, {"member": "e⁻ + GaH(OMe)2 → Ga(OMe)2 + H⁻", "ωB97M-V": 2.63, "PBE0-D3(BJ)": 2.65, "r²SCAN-D4": 2.56, "B2GP-PLYP-D3(BJ)": 2.82, "CCSD(T)": 2.74}], "agreement": {"margin": 0.05, "all methods": {"on_each_member's_sign": {"agree": 3, "disagree": 0}, "on_each_pair's_order": {"agree": 3, "disagree": 0}}, "PBE0-D3(BJ) against ωB97M-V": {"on_each_member's_sign": {"agree": 3, "disagree": 0}, "on_each_pair's_order": {"agree": 3, "disagree": 0}, "mean_difference": 0.11, "mean_absolute_difference_as_percent_of_the_mean_size": 6.8, "mean_absolute_difference_in_changes_between_members_as_percent_of_their_mean_size": 9.1}, "r²SCAN-D4 against ωB97M-V": {"on_each_member's_sign": {"agree": 3, "disagree": 0}, "on_each_pair's_order": {"agree": 3, "disagree": 0}, "mean_difference": 0.0833, "mean_absolute_difference_as_percent_of_the_mean_size": 8.0, "mean_absolute_difference_in_changes_between_members_as_percent_of_their_mean_size": 14.9}, "B2GP-PLYP-D3(BJ) against ωB97M-V": {"on_each_member's_sign": {"agree": 3, "disagree": 0}, "on_each_pair's_order": {"agree": 3, "disagree": 0}, "mean_difference": 0.207, "mean_absolute_difference_as_percent_of_the_mean_size": 12.7, "mean_absolute_difference_in_changes_between_members_as_percent_of_their_mean_size": 2.9}, "CCSD(T) against ωB97M-V": {"on_each_member's_sign": {"agree": 3, "disagree": 0}, "on_each_pair's_order": {"agree": 3, "disagree": 0}, "mean_difference": 0.0767, "mean_absolute_difference_as_percent_of_the_mean_size": 4.7, "mean_absolute_difference_in_changes_between_members_as_percent_of_their_mean_size": 2.5}}}, {"quantity": "the threshold at 0 K of dissociative ionisation, in eV", "methods_and_checks": ["A threshold is the least energy that an electron has to bring for the parts at rest, with no barrier or resonance calculated, and a negative one means that the step gives out energy. Single points in PySCF, in a triple-zeta basis with diffuse functions (quadruple zeta for CCSD(T)), on ωB97X-D3(BJ) structures, with a shared spin–orbit shift and, unless the value is vertical, zero-point energy. A member may never have been made. Each ion has the lowest form that any start reached. Other isomers weren't searched for, and may lie lower. The check that follows covers only the members that are marked as within it. On 16 measured thresholds of dissociative ionisation (of halomethanes, three hydrides and three carbonyls), ωB97M-V is off by a mean of 0.25 eV (2.1%), which passes the limit of 3% that was set beforehand, as do its trends."], "members": [{"member": "e⁻ + GaH → Ga⁺ + H + 2 e⁻", "ωB97M-V": 8.71, "PBE0-D3(BJ)": 8.72, "r²SCAN-D4": 8.9, "B2GP-PLYP-D3(BJ)": 8.66, "CCSD(T)": 8.78}, {"member": "e⁻ + GaH(OMe) → Ga(OMe)⁺ + H + 2 e⁻", "ωB97M-V": 9.9, "PBE0-D3(BJ)": 9.89, "r²SCAN-D4": 10.14, "B2GP-PLYP-D3(BJ)": 10.05, "CCSD(T)": 10.15}, {"member": "e⁻ + GaH(OMe)2 → Ga(OMe)2⁺ + H + 2 e⁻", "ωB97M-V": 10.79, "PBE0-D3(BJ)": 10.66, "r²SCAN-D4": 10.75, "B2GP-PLYP-D3(BJ)": 10.64, "CCSD(T)": 10.81}], "agreement": {"margin": 0.05, "all methods": {"on_each_member's_sign": {"agree": 3, "disagree": 0}, "on_each_pair's_order": {"agree": 3, "disagree": 0}}, "PBE0-D3(BJ) against ωB97M-V": {"on_each_member's_sign": {"agree": 3, "disagree": 0}, "on_each_pair's_order": {"agree": 3, "disagree": 0}, "mean_difference": -0.0433, "mean_absolute_difference_as_percent_of_the_mean_size": 0.5, "mean_absolute_difference_in_changes_between_members_as_percent_of_their_mean_size": 6.7}, "r²SCAN-D4 against ωB97M-V": {"on_each_member's_sign": {"agree": 3, "disagree": 0}, "on_each_pair's_order": {"agree": 3, "disagree": 0}, "mean_difference": 0.13, "mean_absolute_difference_as_percent_of_the_mean_size": 1.6, "mean_absolute_difference_in_changes_between_members_as_percent_of_their_mean_size": 13.5}, "B2GP-PLYP-D3(BJ) against ωB97M-V": {"on_each_member's_sign": {"agree": 3, "disagree": 0}, "on_each_pair's_order": {"agree": 3, "disagree": 0}, "mean_difference": -0.0167, "mean_absolute_difference_as_percent_of_the_mean_size": 1.2, "mean_absolute_difference_in_changes_between_members_as_percent_of_their_mean_size": 14.4}, "CCSD(T) against ωB97M-V": {"on_each_member's_sign": {"agree": 3, "disagree": 0}, "on_each_pair's_order": {"agree": 3, "disagree": 0}, "mean_difference": 0.113, "mean_absolute_difference_as_percent_of_the_mean_size": 1.2, "mean_absolute_difference_in_changes_between_members_as_percent_of_their_mean_size": 11.1}}}, {"quantity": "the threshold at 0 K of dissociative attachment, with the electron on what remains, in eV", "methods_and_checks": ["A threshold is the least energy that an electron has to bring for the parts at rest, with no barrier or resonance calculated, and a negative one means that the step gives out energy. Single points in PySCF, in a triple-zeta basis with diffuse functions (quadruple zeta for CCSD(T)), on ωB97X-D3(BJ) structures, with a shared spin–orbit shift and, unless the value is vertical, zero-point energy. A member may never have been made. Each ion has the lowest form that any start reached. Other isomers weren't searched for, and may lie lower. Thresholds of attachment aren't checked against measurements."], "members": [{"member": "e⁻ + GaH → Ga⁻ + H", "note": "One determinant may give only part of the spin–orbit lowering of the free Ga⁻, so thresholds that produce it may be too high.", "ωB97M-V": 2.62, "PBE0-D3(BJ)": 2.35, "r²SCAN-D4": 2.32, "B2GP-PLYP-D3(BJ)": 2.54, "CCSD(T)": 2.55}, {"member": "e⁻ + GaH(OMe)2 → Ga(OMe)2⁻ + H", "ωB97M-V": 1.14, "PBE0-D3(BJ)": 1.12, "r²SCAN-D4": 1.15, "B2GP-PLYP-D3(BJ)": 1.19, "CCSD(T)": 1.22}], "agreement": {"margin": 0.05, "all methods": {"on_each_member's_sign": {"agree": 2, "disagree": 0}, "on_each_pair's_order": {"agree": 1, "disagree": 0}}, "PBE0-D3(BJ) against ωB97M-V": {"on_each_member's_sign": {"agree": 2, "disagree": 0}, "on_each_pair's_order": {"agree": 1, "disagree": 0}, "mean_difference": -0.145, "mean_absolute_difference_as_percent_of_the_mean_size": 7.7, "mean_absolute_difference_in_changes_between_members_as_percent_of_their_mean_size": 16.9}, "r²SCAN-D4 against ωB97M-V": {"on_each_member's_sign": {"agree": 2, "disagree": 0}, "on_each_pair's_order": {"agree": 1, "disagree": 0}, "mean_difference": -0.145, "mean_absolute_difference_as_percent_of_the_mean_size": 8.2, "mean_absolute_difference_in_changes_between_members_as_percent_of_their_mean_size": 20.9}, "B2GP-PLYP-D3(BJ) against ωB97M-V": {"on_each_member's_sign": {"agree": 2, "disagree": 0}, "on_each_pair's_order": {"agree": 1, "disagree": 0}, "mean_difference": -0.015, "mean_absolute_difference_as_percent_of_the_mean_size": 3.5, "mean_absolute_difference_in_changes_between_members_as_percent_of_their_mean_size": 8.8}, "CCSD(T) against ωB97M-V": {"on_each_member's_sign": {"agree": 2, "disagree": 0}, "on_each_pair's_order": {"agree": 1, "disagree": 0}, "mean_difference": 0.005, "mean_absolute_difference_as_percent_of_the_mean_size": 4.0, "mean_absolute_difference_in_changes_between_members_as_percent_of_their_mean_size": 10.1}}}]}